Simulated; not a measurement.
{"formula": "CaTa4O11", "space_group": "P6_322", "property": "a calculation that gave no result", "of": {"calculation": "a search for hops in a learned potential", "settings": {"ion": "O", "by": "vacancy"}}, "method": {"name": "a search for hops in a learned potential, for the crystal as relaxed in r²SCAN", "program": "UPET 0.3.1, and the DFT code"}, "notes": ["The remaining notes are on the crystal's structure and ground state.", "In a wide-gap oxide of Ti, V, Nb, Ta, Mo or W, the gap in r²SCAN is typically 0 to 15% below the measured edge of absorption, by our tests.", "With spin–orbit coupling a gap in r²SCAN is usually too narrow, so it needn't be nearer the real one than the gap without."], "caution": "Some of these results are doubtful; see the notes after them.", "structure": {"cell": {"a": 6.222, "c": 12.287}, "sites": [["Ca", "2c", "1/3", "2/3", 0.25], ["Ta", "2d", "1/3", "2/3", 0.75], ["Ta", "6g", 0.6414, 0, 0], ["O", "4f", "1/3", "2/3", 0.034], ["O", "6g", 0.2457, 0, 0], ["O", "12i", 0.0545, 0.4343, 0.6557]], "relaxed_in": "r²SCAN", "starting_structure": "a measured one from the Crystallography Open Database"}, "ground_state": {"method": "r²SCAN", "program": "dft", "energy_above_hull_meV_per_atom": 0, "magnetic_order": "none"}, "notes_on_the_results": {"notes": ["No barrier is given for O by vacancies in all three directions, since the search in the learned potential failed to reach the saddle of a hop that may decide the barrier, and a second search, in PET-OMat, gave no sound path either. So DFT had no sound path to calculate. The search ran in the learned potential PET-MAD, in a supercell of 96 atoms that repeats every 10.8 Å, with the crystal's lattice held. The vacancy and its saddles were then relaxed again in a cell of 288 atoms (16.3 Å), whose energies are given. The potential has no notion of charge. The vacancy is lowest at O2. It is as low when split, with one O between two empty sites, O1 and O2, that lie 2.43 Å apart (that O has 2 Ta at 1.87 to 1.96 Å and 5 O at 2.54 to 2.68 Å); 0.29 eV higher at O1; and 0.45 eV higher at O3. Energies are counted from the vacancy's lowest form. The vacancy's lowest hops are one from the split form on O1/O2 to O1, of 1.03 Å, with its saddle at 0.07 eV in the smaller cell; one from O2 to the split form on O1/O2, of 1.42 Å, at 0.23 eV; one from O2 to O2, of 2.65 Å along ⟨1 −1 0⟩, at 0.75 eV; one from O2 to the split form on O1/O2, in which 2 atoms move together, by 2.65 and 1.42 Å, at 0.76 eV; one from O3 to O3, of 2.79 Å along ⟨2 −1 0⟩, at 1.05 eV. A saddle that is given only for the smaller cell couldn't be followed into the larger. Of 27 candidate hops, 23 were followed to a saddle, and 10 of those proved to be several hops in a row. As the potential relaxes them, without DFT, the hops that it followed to a saddle cross the crystal in all three directions at 2.71 eV, which is at best an upper limit. That figure doesn't count as a value. Halfway along, and roughly relaxed by the potential in the smaller cell, one hop whose saddle wasn't reached lies at 0.57 eV. The search broke down there, so that is no result. The search was then repeated with PET-OMat as the potential. As the potential relaxes them, without DFT, the hops that it followed to a saddle cross the crystal in all three directions at 2.46 eV, which is at best an upper limit. That figure doesn't count as a value. Halfway along, and roughly relaxed by the potential in the smaller cell, 2 hops whose saddles weren't reached lie at 0.21 eV and 0.62 eV. The search broke down there, so that is no result. One of their bands had its highest image at 54.00 eV when given up, which is no result either. Every barrier, place, length and energy here, but the perfect crystal's, comes from structures that the learned potential relaxed and DFT didn't. The potential's own figures are also in doubt, since the vacancy's forms shift against each other by 0.36 eV between supercells of 96 and 288 atoms. Fixed settings of the search for hops, unless a run says otherwise: BFGS relaxes the defect's forms to 0.015 eV/Å or for 150 steps, whichever comes first. A band starts with 5 to 9 images between its ends, and has springs of 1 eV/Å² and the improved tangent. FIRE moves it to 0.3 eV/Å or for 25 steps, and then, with its top image climbing and looser limits for the others, to 0.04 eV/Å or for 80 steps. A band that passes a resting place is split there. A top image that hasn't settled is then moved on its own, by BFGS. A hop is given up if its ends relax to other places, if over 0.12 eV/Å is left on its top image, or if an atom jumps over 2.2 Å between images. In a larger cell BFGS relaxes each form and saddle to 0.01 eV/Å or for 110 steps, with a saddle kept from moving along its band. Any band still running 120 minutes into the search is stopped, and so is any relaxation at 180 minutes. Within one search, any second potential only recalculates the energies, with no atom moved, and its figures aren't given here.", "In hindsight, the atoms don't move in step in the hop whose moves are 2.65 and 1.42 Å, though they're said to move together. At the top of its path, at least one of them has under a third of the fastest one's pace, for the length of its move."]}, "run_times": {"this_calculation": ["The learned potential PET-MAD, relaxations and nudged elastic bands for a vacancy's hops (95 atoms, at least 23 paths, minima and saddles relaxed again with 287 atoms): 48 min on 16 vCPUs (Intel Xeon).", "The learned potential PET-OMat, relaxations and nudged elastic bands for a vacancy's hops (95 atoms, at least 8 paths, minima and saddles relaxed again with 287 atoms): 9.9 min on 16 vCPUs (AMD EPYC).", "Together these used 15 vCPU-hours."]}}